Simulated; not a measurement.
{"material": "A free film of monoclinic (P2₁/c) HfO2 with (010) faces, 6 layers of cations thick, at its crystal's own lattice, with 2 × (HF taken up) on each face of the cell", "series": ["A free film of monoclinic (P2₁/c) HfO2 with (010) faces, 6 layers of cations thick, at its crystal's own lattice, with both faces ended alike. What changes is the ending.", "A free film of HfO2 with faces that come from the fluorite cube's {100}, 6 layers of cations thick, at its crystal's own lattice, with 2 × (HF taken up) on each face of the cell. What changes is the phase and its face.", "A free film of monoclinic (P2₁/c) HfO2 with (010) faces, 6 layers of cations thick, at its crystal's own lattice, with n × (HF taken up) on each face of the cell. What changes is the number n.", "A free film of a compound in the phase monoclinic (P2₁/c) with (010) faces, 6 layers of cations thick, at its crystal's own lattice, with 2 × (HF taken up) on each face of the cell. What changes is the compound."], "method": "Plane-wave PAW DFT in VASP 6.6.1, with static nuclei and a 600 eV cutoff, on a neutral periodic film of Hf12O24F4H4 with 14 Å of vacuum and a dipole correction. It was cut from the crystal's r²SCAN+rVV10 structure (indexed on a cell of 5.087, 5.183 and 5.249 Å at 90.0°, 99.3° and 90.0°), with a face of 5.087 × 5.249 Å at 80.7°. Energies are on a 2×2 k-mesh that is shifted off Γ. Levels are on a 2×2 one with Γ, which can miss a band's edge, and so are HSE06's energies, as differences from r²SCAN+rVV10's. One-shot HSE06 is HSE06's energy and levels on r²SCAN+rVV10's orbitals, without self-consistency. There is no vibrational energy, substrate or electrode. The learned potential PET-MAD, with an electrostatic term of ours, relaxed 483 arrangements of a face on 1 cut of the crystal, with the inside held, and then 48 whole films. With its steps, r²SCAN+rVV10 relaxed 3 structures, and this is the lowest that keeps the phase. The others ended +0.02 and +0.04 eV from it. No larger cell was searched, and no other phase unless the film fell into it. Every atom was free, with no symmetry. The other functionals' values are single points on that structure and on its crystal's. By our own marks, a film keeps its phase if at most a twentieth of its middle layers' bonds break, as few are new, and as vectors they lie within 0.42 Å of the crystal's on average. A bond that moves by over 1.2 Å counts as broken.", "known_errors": ["We have no measured energy for this sort of ending.", "The crystals' ionisation energies in HSE06, one-shot or self-consistent, against 9 from photoemission on oxides and GaN: 7% off on average (our mark is 10%), and 3 are too large in size; the changes between them are 71% off (mark 50%), and 24 of 27 go the right way. This missed our marks.", "A search with twice the effort, from another seed, found a lower form, by over 0.02 J/m², in 3 of 34 films with an ending or moved ions that keep their phase. The largest gain was 0.09 J/m², or 8% of their mean surface energy.", "The records give the forms so found, but a film with no such start may have missed as much.", "With hydrogen on the faces, the levels depend on which of several nearly tied arrangements is lowest. In 33 of our first 94 watered films with several forms, those within 0.1 eV of each other differed by over 0.5 eV in the vacuum's step, and by up to 1.9 eV, or 30% of an ionisation energy.", "In PBEsol, Quantum ESPRESSO's energies for each area differ from VASP's by 1.1% on average, in 82 of our bare films.", "On average over the 348 of our bare HfO2 films that had both, one-shot HSE06 differs from self-consistent HSE06 by 0.3% in the energy for each area, +0.05 eV (+0.6%) in the ionisation energy and +0.13 eV (+2.5%) in the gap.", "Another code, our DFT code, with its own PAW files, puts the polar, antipolar and tetragonal crystals' r²SCAN+rVV10 energies over the monoclinic's within 2.1 meV per cation of VASP's, and within 3.5%."], "thickness_at_the_crystal's_density_nm": 1.55, "r²SCAN+rVV10_phase": "Of the 42 bonds that its middle has as cut, it has broken 0, and it has made 0 new. As vectors they lie 0.01 Å from the crystal's. The coordination there is 6.8. So it keeps its phase.", "energies": {"about": "The film's energy over that of its crystal and the gases, for the area of its two faces, so it's their mean. The cell takes up 4 HF, as free molecules at 0 K.", "surface_energy_J_per_m2": {"r²SCAN+rVV10": -0.878, "r²SCAN": -0.968, "PBEsol": -0.878, "LDA": -1.131, "one-shot HSE06": -0.845, "HSE06": -0.849}, "the_compound's_usual_phase": "monoclinic (P2₁/c)", "the_film's_energy_over_that_phase's_crystal_and_the_gases_meV_per_cation": {"r²SCAN+rVV10": -240.7, "r²SCAN": -265.3, "PBEsol": -240.7, "LDA": -309.9, "one-shot HSE06": -231.6, "HSE06": -232.8}, "coverage": "7.59 × (HF taken up) per nm²", "energy_of_the_change_from_the_bare_film_eV": {"for": "each (HF taken up)", "r²SCAN+rVV10": -2.199, "r²SCAN": -2.081, "PBEsol": -1.937, "LDA": -2.355, "one-shot HSE06": -1.873, "HSE06": -1.875, "methods_agree_on_the_sign": "yes"}}, "r²SCAN+rVV10_stress": {"about": "The film's stress beyond its crystal's, as the mean of its two faces. It's positive where a face would shrink, and x is along the cell's first axis.", "surface_stress_N_per_m": {"xx": -1.11, "yy": -1.24, "xy": -0.48}}, "levels_eV": {"the_top's_vacuum_over_the_bottom's": {"r²SCAN+rVV10": 0.0, "r²SCAN": 0.0, "PBEsol": 0.0, "LDA": 0.0, "HSE06": 0.0}, "about_the_edges": "Against the vacuum beside each face. The film's own edges are its last filled and first empty levels, wherever in the film they lie. The crystal's edges are those of the bulk, placed by the mean potential at the middle layers' cations, so they leave out surface states and confinement.", "the_film's_own_edges": {"r²SCAN+rVV10": {"top": {"ionisation_energy": 7.64, "electron_affinity": 2.9}, "bottom": {"ionisation_energy": 7.64, "electron_affinity": 2.9}, "gap": 4.74}, "one-shot HSE06": {"top": {"ionisation_energy": 8.38, "electron_affinity": 2.43}, "bottom": {"ionisation_energy": 8.38, "electron_affinity": 2.43}, "gap": 5.95}, "HSE06": {"top": {"ionisation_energy": 8.43, "electron_affinity": 2.58}, "bottom": {"ionisation_energy": 8.43, "electron_affinity": 2.58}, "gap": 5.85}}, "the_crystal's_edges": {"r²SCAN+rVV10": {"top": {"ionisation_energy": 7.55, "electron_affinity": 3.0}, "bottom": {"ionisation_energy": 7.55, "electron_affinity": 2.99}, "gap": 4.55}, "one-shot HSE06": {"top": {"ionisation_energy": 8.29, "electron_affinity": 2.53}, "bottom": {"ionisation_energy": 8.28, "electron_affinity": 2.53}, "gap": 5.75}, "HSE06": {"top": {"ionisation_energy": 8.34, "electron_affinity": 2.68}, "bottom": {"ionisation_energy": 8.33, "electron_affinity": 2.68}, "gap": 5.66}}, "change_in_the_crystal's_ionisation_energy_from_the_bare_film_as_the_faces'_mean": {"r²SCAN+rVV10": -0.72, "one-shot HSE06": -0.71, "HSE06": -0.68, "methods_agree_on_the_sign": "yes"}}, "r²SCAN+rVV10_structure": {"about": "Coordinations are Hoppe's effective ones, with their weighted bond lengths. An anion's charge is Bader's, with its hydrogens'. A face's anions are those down to 1.2 Å under its outer layer of cations.", "space_group_within_0.05_A": "Pc", "its_cut_leaves_two_like_faces": true, "the_crystal": {"coordination": 6.8, "bond_A": 2.125, "bader_charge_e": 2.65, "anions": ["4 O on 3 cations at 2.08 Å, -1.30 e", "4 O on 4 cations at 2.19 Å, -1.35 e"]}, "layers_of_cations_from_the_top": {"coordination": [6.8, 6.8, 6.8, 6.8, 6.8, 6.8], "bond_A": [2.101, 2.126, 2.124, 2.124, 2.126, 2.101], "bader_charge_e": [2.7, 2.65, 2.65, 2.65, 2.65, 2.7]}, "spacings_between_them_A": [2.591, 2.594, 2.59, 2.594, 2.591], "their_changes_from_the_crystal's_percent": [0.0, 0.1, -0.1, 0.1, 0.0], "each_face's_anions_and_any_foreign_ones_inside": {"top": ["1 F on 1 cation at 1.98 Å, -0.74 e", "1 F on 2 cations at 2.11 Å, -0.75 e", "1 O on 3 cations at 2.09 Å, -1.30 e", "2 OH on 2 cations at 2.10 Å, -0.63 e"], "bottom": ["1 F on 1 cation at 1.98 Å, -0.74 e", "1 F on 2 cations at 2.11 Å, -0.75 e", "1 O on 3 cations at 2.09 Å, -1.30 e", "2 OH on 2 cations at 2.10 Å, -0.63 e"]}, "cell_A": [[5.087, 0.0, 0.0], [0.849, 5.18, 0.0], [0.0, 0.0, 30.3]], "fractional_positions": {"F": "0.0973 0.6233 0.7688; 0.5512 0.0000 0.7541; 0.5511 0.4995 0.2459; 0.0970 0.1228 0.2312", "H": "0.7389 0.5770 0.7676; 0.1207 0.2770 0.7617; 0.1206 0.7765 0.2383; 0.7386 0.0763 0.2323", "O": "0.6118 0.5167 0.7480; 0.0636 0.1454 0.7432; 0.9360 0.8399 0.6865; 0.4388 0.5154 0.6721; 0.4477 0.0148 0.6696; 0.9267 0.3380 0.6551; 0.0729 0.6609 0.6007; 0.5549 0.9801 0.5872; 0.5544 0.4805 0.5841; 0.0750 0.1614 0.5697; 0.9269 0.8364 0.5156; 0.4475 0.5177 0.5015; 0.4476 0.0177 0.4985; 0.9269 0.3363 0.4844; 0.0749 0.6612 0.4303; 0.5543 0.9803 0.4159; 0.5549 0.4800 0.4128; 0.0728 0.1607 0.3993; 0.9265 0.8377 0.3449; 0.4476 0.5145 0.3304; 0.4387 0.0151 0.3279; 0.9359 0.3396 0.3135; 0.0635 0.6449 0.2568; 0.6116 0.0162 0.2520", "Hf": "0.2865 0.7907 0.7226; 0.7202 0.2097 0.7051; 0.7259 0.7077 0.6359; 0.2784 0.2912 0.6208; 0.2782 0.7908 0.5498; 0.7240 0.2070 0.5356; 0.7240 0.7069 0.4644; 0.2781 0.2907 0.4501; 0.2784 0.7909 0.3792; 0.7258 0.2074 0.3641; 0.7201 0.7093 0.2949; 0.2864 0.2903 0.2774"}}, "run_times": ["a crystal's r²SCAN+rVV10 relaxation in VASP, with steps from PET-MAD (12 atoms): 473 s on 16 vCPUs (AMD EPYC).", "a search of the faces with the learned potential PET-MAD, 5 runs (36 to 44 atoms): 112 to 227 s each on 16 vCPUs (AMD EPYC, Intel Xeon).", "a film's r²SCAN+rVV10 relaxation in VASP, with steps from PET-MAD, 4 runs (36 to 44 atoms): 463 to 846 s each on 16 vCPUs (AMD EPYC, Intel Xeon).", "relaxations with the learned potential PET-MAD, 3 runs (36 to 44 atoms): 22 to 32 s each on 8 vCPUs (AMD EPYC, Intel Xeon).", "a film's single points in VASP, in r²SCAN+rVV10, r²SCAN, PBEsol and the LDA, with Bader's charges by critic2, 2 runs (36 to 44 atoms): 526 to 768 s each on 16 vCPUs (AMD EPYC, Intel Xeon).", "a film's one-shot HSE06 single point in VASP, after one in r²SCAN+rVV10, 2 runs (36 to 44 atoms): 325 to 518 s each on 16 vCPUs (AMD EPYC, Intel Xeon).", "a film's HSE06 single point in VASP, after one in r²SCAN+rVV10, 2 runs (36 to 44 atoms): 2,075 to 2,149 s each on 32 vCPUs (AMD EPYC, Intel Xeon).", "a crystal's single points in VASP, in r²SCAN+rVV10, r²SCAN, PBEsol and the LDA, with Bader's charges by critic2 (12 atoms): 205 s on 8 vCPUs (AMD EPYC).", "a crystal's one-shot HSE06 single point in VASP, after one in r²SCAN+rVV10, 2 runs (12 atoms): 109 to 135 s each on 8 vCPUs (AMD EPYC).", "a crystal's HSE06 single point in VASP, after one in r²SCAN+rVV10 (12 atoms): 406 s on 16 vCPUs (Intel Xeon).", "a crystal's single points in VASP, in r²SCAN+rVV10, r²SCAN, PBEsol and the LDA, with Bader's charges by critic2 (12 atoms): 176 s on 16 vCPUs (AMD EPYC).", "a crystal's HSE06 single point in VASP, after one in r²SCAN+rVV10 (12 atoms): 583 s on 32 vCPUs (AMD EPYC).", "a molecule's r²SCAN+rVV10 relaxation in VASP, and its single points in the other functionals (2 atoms): 496 s on 16 vCPUs (AMD EPYC)."]}